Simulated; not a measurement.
{"subject": "Diffusion of one Zn adatom on monolayer 1T-HfSe₂", "series": ["Adatoms on monolayer 1T-HfSe₂, in which the adatom changes", "Zn adatoms on free-standing monolayers, in which the monolayer changes"], "substrate": "The cell has Hf₁₆Se₃₂ and one adatom, in 15.02 × 15.02 Å at 60°, and is 18.6 Å high. The sheet is free-standing, with no atom held, and its unstrained r²SCAN+rVV10 lattice constant is 3.755 Å. The clean slab was relaxed in each semilocal method, also from one random shake, which found nothing lower by over 0.02 eV.", "method": {"r²SCAN+rVV10": "Plane-wave PAW in the DFT code, with a cutoff of 450 eV (the middle of a smooth one), 2 × 2 k-points centred on Γ, Gaussian smearing of 0.01 eV extrapolated to zero, and a dipole correction. Spin is collinear, with a free moment. Each site and saddle is converged to 0.03 eV/Å on DFT's own forces, and each saddle's DFT curvature along its path is negative or nearly zero, unless a doubt says otherwise. Forces had an SCF tolerance of 1e-6 eV an atom, which is looser than the default. Each energy had the default, and the program's search for lower electronic states.", "rev-vdW-DF2": "Converged in the same way at its own lattice constant (-0.1%), with a cutoff of 420 eV. Its points began at r²SCAN+rVV10's, and it had no search of its own for other sites or paths.", "PBEsol": "Converged in the same way at its own lattice constant (-1.2%), with a cutoff of 420 eV. Its points began at r²SCAN+rVV10's, and it had no search of its own for other sites or paths.", "HSE06+D3(BJ)": "Single points on r²SCAN+rVV10's structures, at 420 eV, with the search for lower electronic states. D3 has its published weights, under which its coefficients can jump along a path, so the barriers are HSE06's without it. Only each route's highest saddle was repeated.", "search": "The learned potential PET-MAD-S v1.6.0 and then PET-OMat-S v1.0.0, corrected to this case's 18 r²SCAN+rVV10 points, proposed the structures. From 8 unlike places it found 4 sites and traced 5 paths between sites. Exchange with the surface's atoms isn't covered. Every energy here is DFT's, but which sites a saddle joins, and the stability of each point in other directions, rest on that corrected potential.", "left_out": "The energies have no zero-point or thermal part, and no spin–orbit coupling. The cell is neutral, and the surface has no defects but those named."}, "known_errors": ["Against 87 measured barriers on flat faces, mostly of metals, r²SCAN+rVV10's median error is 26% (0.08 eV), more often too high than too low, which misses our mark of 20%. Between cases that share an adatom or a substrate and differ by over 0.1 eV, it has the right order in 169 of 186 pairs, with a mean error of 47% of the mean difference. The measurements have errors too, and those of different laboratories sometimes differ severalfold. Only 9 of them aren't on metals (Ge(001), Si(001), TiO2(110), graphene), and there the median error is 31% (0.09 eV), or 26% in PBEsol.", "Against 26 measured adsorption energies of metal atoms, nearly all on metals, r²SCAN+rVV10's median error is 26% (0.53 eV; always guessing the measured median gives 15%), and it binds too strongly in 21. That misses our mark of 10%.", "A harder search from other starts, begun on another potential, was made for 10 random cases of this sort. It changed 1 of 8 barriers by over 0.03 eV (+0.03 eV), and 1 more had a value in only one of the searches. Rearranged structures are only met by chance, and it met one over 0.1 eV below the usual search's lowest in none of those cases. In one its lowest site was 0.4 eV (15%) higher.", "In 5 random cases on sheets, a wider cell changed barriers by a mean of 0.01 eV (2% of their mean size) and at most 0.02 eV, and adsorption energies by a mean of 0.03 eV (1% of their mean size) and at most 0.08 eV. In 1 case the larger cell gave no barrier."], "meanings": "An adsorption energy is from the clean slab and the free atom, and is negative where the atom binds. A barrier for hopping is the highest saddle on the lowest route that was found from the adatom's lowest site to a copy of it, less that site's energy. A structure counts as rearranged, and not as a site, if an atom of the slab has left its place, or if the adatom lies over 2 Å below where it would touch the slab from above (by covalent radii).", "energies_eV": {"barrier for hopping, in the easiest direction": {"r²SCAN+rVV10": 0.048, "rev-vdW-DF2": 0.031, "PBEsol": 0.12, "HSE06": 0.004}, "adsorption energy": {"r²SCAN+rVV10": -0.204, "rev-vdW-DF2": -0.172, "PBEsol": -0.256, "HSE06+D3(BJ)": -0.417}}, "agreement_between_methods": ["The barrier for hopping spans 0.116 eV among these 4 methods, or 229% of their mean size.", "The adsorption energy spans 0.245 eV among these 4 methods, or 93% of their mean size.", "They agree on the sign of each energy that more than one of them gives."], "rates_per_second": {"about": "At 25, 100, 250 and 400 °C, for crossing one copy of that saddle from the site that its barrier counts from, by transition-state theory with no tunnelling or recrossing. The prefactors haven't been checked against measurements, and an error of 0.1 eV in a barrier changes a rate 49-fold at 25 °C and 5.6-fold at 400 °C.", "hopping, in the easiest direction": {"prefactor": "6.2e12, 7.8e12, 1.1e13, 1.4e13 (assumed to be kT/h, so these rates may be tenfold off or more)", "note": "The barrier is under 3 kT from 25 °C in r²SCAN+rVV10, rev-vdW-DF2 and HSE06, and from 250 °C in PBEsol. The motion is then no longer by separate hops, and the rate is only a scale.", "r²SCAN+rVV10": "9.6e11, 1.7e12, 3.8e12, 6.1e12", "rev-vdW-DF2": "1.9e12, 3.0e12, 5.5e12, 8.2e12", "PBEsol": "5.8e10, 1.9e11, 7.6e11, 1.8e12", "HSE06": "5.3e12, 6.9e12, 1.0e13, 1.3e13", "fastest_over_slowest": "91, 37, 13, 7.4"}}, "routes_in_r²SCAN+rVV10": {"barrier for hopping, in the easiest direction": "Routes of this height span the whole plane. On the corrected potential one of them has 2 moves, of 2.3 and 2.1 Å, and advances by (1.9, -3.2) Å."}, "sites_and_saddles_in_r²SCAN+rVV10": {"lowest site": {"place": "the site above a chalcogen of the lower plane", "nearest_neighbours_A": "1 Se at 3.31, 2 Se at 3.32", "height_over_the_clean_slab's_outermost_atom_A": 2.52, "most_displaced_atom_of_the_slab": "Se, by 0.01 Å", "adatom's_Bader_charge_e": 0.09, "adatom's_Hirshfeld_moment_muB": 0.0, "highest_filled_and_lowest_empty_level_at_the_sampled_k_points_from_the_vacuum_eV": {"r²SCAN+rVV10": [-5.78, -4.97], "HSE06+D3(BJ)": [-5.85, -4.78]}, "atoms_around_the_adatom_A": "Zn 0.00 0.00 0.00; Se -1.87 -1.08 -2.52; Se 1.87 -1.08 -2.52; Se 0.00 2.16 -2.52; Hf 0.00 -2.17 -4.08; Hf -1.87 1.09 -4.08; Hf 1.88 1.09 -4.08"}, "saddle of the hop": {"energy_over_the_lowest_site_eV": 0.048, "place": "0.4 Å from the site above Hf", "nearest_neighbours_A": "2 Se at 3.52, 1 Se at 3.89, 1 Hf at 4.51", "height_over_the_clean_slab's_outermost_atom_A": 2.9, "most_displaced_atom_of_the_slab": "Hf, by 0.03 Å", "adatom's_Bader_charge_e": 0.04, "adatom's_Hirshfeld_moment_muB": 0.0, "highest_filled_and_lowest_empty_level_at_the_sampled_k_points_from_the_vacuum_eV": {"r²SCAN+rVV10": [-5.92, -4.99], "HSE06+D3(BJ)": [-6.0, -4.81]}, "adatom's_rough_share_of_the_motion_along_the_path": 0.98, "atoms_around_the_adatom_A": "Zn 0.00 0.00 0.00; Se 1.50 1.29 -2.91; Se -0.37 -1.95 -2.91; Se -2.24 1.29 -2.91; Hf -0.37 0.21 -4.49; Se 3.38 -1.95 -2.90"}}, "clean_surface": {"band_edges_on_a_Γ_centred_3x3_mesh_from_the_vacuum_eV": {"r²SCAN+rVV10": [-5.9, -4.94], "HSE06+D3(BJ)": [-6.1, -4.78]}, "the_same_at_the_k_points_of_the_adatom's_runs,_which_can_miss_the_edges": {"r²SCAN+rVV10": [-5.9, -4.95], "HSE06+D3(BJ)": [-6.1, -4.78]}}, "free_atom": {"moment_muB": {"r²SCAN+rVV10": 0.0, "rev-vdW-DF2": 0.0, "PBEsol": 0.0, "HSE06+D3(BJ)": 0.0}}, "run_times": ["r²SCAN+rVV10 scan of a sheet's lattice constant in the DFT code (3 atoms): 20 s on 8 vCPUs (AMD EPYC).", "r²SCAN+rVV10 relaxation of a clean slab (48 atoms): 264 s on 16 vCPUs (AMD EPYC).", "search for sites and paths on the learned potential PET-MAD-S v1.6.0 (49 atoms): 67 s on 8 vCPUs (Intel Xeon).", "r²SCAN+rVV10 single points that steer the search in the DFT code, 7 runs (49 atoms): 13 to 26 s each on one H100.", "search for sites and paths on the learned potential PET-OMat-S v1.0.0, corrected to the DFT points so far, 3 runs (49 atoms): 92 to 237 s each on 8 vCPUs (AMD EPYC).", "r²SCAN+rVV10 points that settle a minimum, and its search for lower states, in the DFT code, 2 runs (49 atoms): 30 s each on one H100.", "r²SCAN+rVV10 points that settle a saddle, and its search for lower states, in the DFT code (49 atoms): 31 s on one H100.", "r²SCAN+rVV10 single point of a clean slab, with the search for lower states, in the DFT code (48 atoms): 236 s on 16 vCPUs (AMD EPYC).", "r²SCAN+rVV10 states of a free atom in the DFT code (1 atoms): 23 s on 8 vCPUs (AMD EPYC).", "r²SCAN+rVV10 single point of a clean slab, for its band edges, in the DFT code (48 atoms): 9 s on one H200.", "r²SCAN+rVV10 single points for the adatom's vibrations in the DFT code, 2 runs (49 atoms): 18 to 27 s each on one H100.", "rev-vdW-DF2 scan of a sheet's lattice constant in the DFT code (3 atoms): 25 s on 8 vCPUs (AMD EPYC).", "rev-vdW-DF2 relaxation of a clean slab, 2 runs (48 atoms): 17 to 152 s each on 16 vCPUs (AMD EPYC).", "rev-vdW-DF2 single point of a clean slab, with the search for lower states, in the DFT code (48 atoms): 123 s on 16 vCPUs (AMD EPYC).", "rev-vdW-DF2 states of a free atom in the DFT code (1 atoms): 14 s on 8 vCPUs (AMD EPYC).", "rev-vdW-DF2 points that settle a minimum, and its search for lower states, in the DFT code, 2 runs (49 atoms): 25 to 40 s each on one H100.", "rev-vdW-DF2 points that settle a saddle, and its search for lower states, in the DFT code (49 atoms): 29 s on one H100.", "PBEsol scan of a sheet's lattice constant in the DFT code (3 atoms): 18 s on 8 vCPUs (AMD EPYC).", "PBEsol relaxation of a clean slab, 2 runs (48 atoms): 10 to 121 s each on 16 vCPUs (AMD EPYC).", "PBEsol single point of a clean slab, with the search for lower states, in the DFT code (48 atoms): 105 s on 16 vCPUs (AMD EPYC).", "PBEsol states of a free atom in the DFT code (1 atoms): 11 s on 8 vCPUs (AMD EPYC).", "PBEsol points that settle a minimum, and its search for lower states, in the DFT code, 2 runs (49 atoms): 25 to 56 s each on one H100.", "PBEsol points that settle a saddle, and its search for lower states, in the DFT code (49 atoms): 62 s on one H100.", "HSE06+D3(BJ) single point of a clean slab, with the search for lower states, in the DFT code (48 atoms): 45 s on one H200.", "HSE06+D3(BJ) states of a free atom in the DFT code (1 atoms): 31 s on 8 vCPUs (AMD EPYC 9755).", "HSE06+D3(BJ) single point of a clean slab, for its band edges, in the DFT code (48 atoms): 15 s on one H200.", "HSE06+D3(BJ) single points, with the search for lower states, in the DFT code (49 atoms): 63 s on one H100."]}